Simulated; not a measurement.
{"formula": "ScIr3B2", "space_group": "P6/mmm", "property": "a calculation that gave no result", "of": {"calculation": "the vibrations' shifts with pressure"}, "method": {"name": "the vibrations' shifts with pressure, for the crystal as relaxed in r²SCAN", "program": "dft"}, "notes": ["The remaining notes are on the crystal's structure and ground state.", "r²SCAN can give a metal moments that are too large, or that the real one lacks, and can choose the wrong order."], "caution": "The crystal's structure or ground state is in some doubt; see the notes after the results.", "structure": {"cell": {"a": 5.54, "c": 2.901}, "sites": [["Sc", "1a", 0, 0, 0], ["Ir", "3g", 0.5, 0, 0.5], ["B", "2c", "1/3", "2/3", 0]], "relaxed_in": "r²SCAN", "starting_structure": "a calculated one from the Materials Project"}, "ground_state": {"method": "r²SCAN", "program": "dft", "energy_above_hull_meV_per_atom": 57, "magnetic_order": "antiferromagnetic", "kind_of_order_is_decided_in_this_method": false}, "notes_on_the_results": {"notes": ["No shifts with pressure are given, since the moments end in another state, even with no strain.", "The remaining notes are on the crystal's structure and ground state.", "The magnetic order is undecided, since the lowest states are too close to rank with confidence."]}, "run_times": {"this_calculation": ["r²SCAN relaxation in a fixed cell, 8 runs (12 atoms, 560 k-points, spin-polarised): from 21 s (1 step) to 38 s (3 steps) on 16 vCPUs, summing to 3.8 min."]}}